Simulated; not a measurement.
{"formula": "V12AlSn3", "space_group": "Pmmm", "property": "orbital make-up of the electronic states", "method": {"name": "r²SCAN, with Löwdin's projections of the states", "program": "our DFT code", "known_error": "In our tests on 61 crystals, our DFT code and VASP agreed within 0.05 eV on a centre and 1 point on a share nine times in ten, but another choice of orbitals often changes a share by 10 to 60% of itself, and typically moves a centre by 0.1 eV, or by 0.3 for an early metal's d and 0.7 for a metal's p."}, "notes": ["Our DFT code projects the states on free atoms' orbitals, made orthogonal by Löwdin's method, and our own script averages over energy, so counts and shares are approximate.", "A shell's centre is the mean energy of the middle 80% of its filled states, over all its element's atoms, and its marks are the means around their 10% and 90% points. Its count includes its share of the bonds, so a formally empty shell has one too.", "Energies are from the Fermi level, and states are counted down to −17 eV. A shell may have gaps between its marks, so its centre is a mean and needn't be a level. Weight in a distant band can pull a mark far out, and the centre too.", "Densities of states are of both spins, and are converged to about 5%, except beside narrow peaks and in dips. Those at the Fermi level are averaged over about 0.1 eV, so beside a steep edge they take in its tail.", "The rest of the states lies in shells that aren't named, such as most elements' outer s, or in no orbital, as between the atoms. Most metals' empty p shells aren't projected on, so their neighbours' counts and shares take in part of that weight.", "These states are calculated without spin–orbit coupling, which would split Sn 5p.", "The remaining notes are on the crystal's structure and ground state.", "r²SCAN can give a metal moments that are too large, or that the real one lacks, and can choose the wrong order."], "caution": "The crystal's structure or ground state is in some doubt; see the notes after the results.", "structure": {"cell": {"a": 4.977, "b": 4.968, "c": 9.978}, "sites": [["V", "2i", 0.2599, 0, 0], ["V", "2j", 0.2477, 0, 0.5], ["V", "2r", 0, 0.5, 0.1202], ["V", "2r", 0, 0.5, 0.375], ["V", "4v", 0.5, 0.2531, 0.2424], ["Al", "1f", 0.5, 0.5, 0], ["Sn", "1h", 0.5, 0.5, 0.5], ["Sn", "2q", 0, 0, 0.2489]], "relaxed_in": "r²SCAN", "starting_structure": "a calculated one from the Materials Project"}, "values": {"filled_shells": {"V 3d": {"electrons_per_atom": 4.0, "centre_eV": -1.49, "lower_mark_eV": -3.4, "upper_mark_eV": -0.4}, "Al 3p": {"electrons_per_atom": 2.7, "centre_eV": -2.54, "lower_mark_eV": -4.6, "upper_mark_eV": -0.9}, "Sn 5s": {"electrons_per_atom": 1.3, "centre_eV": -8.6, "lower_mark_eV": -9.5, "upper_mark_eV": -5.7}, "Sn 5p": {"electrons_per_atom": 3.3, "centre_eV": -3.42, "lower_mark_eV": -5.1, "upper_mark_eV": -1.4}}, "states_at_the_fermi_level_per_eV_per_atom": 0.64, "mean_states_per_eV_per_atom_in_ranges_from_the_fermi_level": {"−1.5 to 0 eV": 1.2, "−0.3 to 0 eV": 0.83, "0 to 0.3 eV": 0.49, "0 to 1.5 eV": 0.79}, "shares_at_the_fermi_level_percent": {"V 3d": 84, "Sn 5p": 4, "Al 3p": 2, "the rest": 10}, "states_at_the_fermi_level_per_eV_per_atom_of_its_element": {"V 3d": 0.72, "Al 3p": 0.24, "Sn 5s": 0.015, "Sn 5p": 0.14}}, "ground_state": {"method": "r²SCAN", "program": "our DFT code", "energy_above_hull_meV_per_atom": 33, "magnetic_order": "antiferromagnetic"}, "notes_on_the_results": {"notes": ["Within 1.5 eV of the Fermi level the density of states, per eV and atom and averaged over about 0.1 eV, is highest (1.73) at −1.45 eV. It stays above half of that from −2.12 to −0.28 eV, which reaches beyond those 1.5 eV. Within 1.5 eV of the Fermi level it is lowest (0.35) at +0.15 eV.", "The remaining notes are on the crystal's structure and ground state.", "In its magnetic order, a distortion strains the crystal by up to 0.2% and shifts atoms by up to 0.07 Å, which is averaged out in the structure that is given."]}, "run_times": {"this_property": ["Our DFT code, r²SCAN single point with density of states (16 atoms, 196 k-points, 1,183-point k-mesh for the density of states, spin-polarised): 27 min on 16 vCPUs (Intel Xeon)."]}}